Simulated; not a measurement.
{"formula": "KCmGeS4", "space_group": "P2_1", "property": "electric field gradients and quadrupole couplings", "method": {"name": "r²SCAN+rVV10", "program": "dft", "known_error": "In our tests on 74 crystals, none a known magnet or with a U, 83 quadrupole couplings lay typically 10% from the measured ones, but small ones can be far off, and in four salts with nearly degenerate d orbitals Fe's Mössbauer splittings were mostly 1.6 to 3 times too large."}, "notes": ["The gradients are for atoms at rest. Vzz is the tensor's principal value of largest size. A coupling is the size of eQVzz/h, for the isotope's tabulated quadrupole moment Q (Stone, IAEA, INDC(NDS)-0833, 2021). A site's number counts its element's sites in the structure's order.", "Spin–orbit coupling is left out, which can move the gradients at and beside Cm. In our tests it moved some heavy elements' by next to nothing, and Bi's in Bi₂Se₃ by over half.", "The gradients are those of the magnetic state, whose order, uneven filling of the orbitals or slight distortion can give a site a gradient or an asymmetry that the structure's symmetry forbids. Where it makes a site's atoms differ, the largest is given. An NQR line leaves out the hyperfine field of that order, which would split it.", "The remaining notes are on the crystal's structure and ground state.", "Nearly all the compounds of Cm from which the hull is built are copies of like elements' compounds, so a missing competing phase is likelier than usual.", "The gap in r²SCAN+rVV10 is typically 20 to 30% too narrow, by our tests.", "r²SCAN+rVV10 can choose the wrong magnetic order, or give one to a crystal that really has none."], "values": {"sites": {"K": {"Vzz_1e21_V_per_m2": 0.85, "asymmetry": 0.23, "Vzz_axis": "at 50° to its shortest bond (to S)", "isotope": "39K", "quadrupole_coupling_size_MHz": 1.25, "highest_NQR_line_MHz": 0.628}, "Cm": {"Vzz_1e21_V_per_m2": null}, "Ge": {"Vzz_1e21_V_per_m2": -2.93, "asymmetry": 0.64, "isotope": "73Ge", "quadrupole_coupling_size_MHz": 13.9, "highest_NQR_line_MHz": 2.24}, "S1": {"Vzz_1e21_V_per_m2": 12.2, "asymmetry": 0.25, "isotope": "33S", "quadrupole_coupling_size_MHz": 20.5, "highest_NQR_line_MHz": 10.4}, "S2": {"Vzz_1e21_V_per_m2": 14.8, "asymmetry": 0.17, "isotope": "33S", "quadrupole_coupling_size_MHz": 24.8, "highest_NQR_line_MHz": 12.4}, "S3": {"Vzz_1e21_V_per_m2": 12.1, "asymmetry": 0.09, "isotope": "33S", "quadrupole_coupling_size_MHz": 20.4, "highest_NQR_line_MHz": 10.2}, "S4": {"Vzz_1e21_V_per_m2": 12.8, "asymmetry": 0.06, "isotope": "33S", "quadrupole_coupling_size_MHz": 21.4, "highest_NQR_line_MHz": 10.7}}}, "structure": {"cell": {"a": 6.538, "b": 6.676, "c": 8.539, "beta": 107.76}, "sites": [["K", "2a", 0.2354, 0, 0.4361], ["Cm", "2a", 0.27, 0.0144, 0.9469], ["Ge", "2a", 0.28, 0.4812, 0.1816], ["S", "2a", 0.0754, 0.4244, 0.9261], ["S", "2a", 0.0803, 0.4788, 0.3445], ["S", "2a", 0.4736, 0.742, 0.7726], ["S", "2a", 0.4838, 0.7518, 0.2115]], "relaxed_in": "r²SCAN+rVV10", "starting_structure": "a guess, made by putting other elements into another crystal's structure, with its cell estimated from like compounds, by learned potentials and a fit to DFT's volumes"}, "ground_state": {"method": "r²SCAN+rVV10", "program": "dft", "energy_above_hull_meV_per_atom": 0, "magnetic_order": "antiferromagnetic"}, "notes_on_the_results": {"notes": ["In 10²¹ V/m², Vzz comes out as −17.9 (asymmetry 0.59) at Cm. That isn't given as a value, since the f shell may be partly filled, and this calculation can't be relied on for which of its orbitals are filled."]}, "run_times": {"this_property": ["r²SCAN+rVV10 single point with electric field gradients (14 atoms, 120 k-points, spin-polarised): 3.1 min on 16 vCPUs (Intel Xeon)."]}}